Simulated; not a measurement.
{"formula": "Pt2SbAs", "space_group": "P3m1", "property": "Bader charges", "method": {"name": "r²SCAN, with Bader's analysis of the density", "program": "our DFT code", "known_error": "In our tests on over 100 crystals, our DFT code's and VASP's mean charges of an element differed by 0.01 e in the median, and by about 0.3 e at most, in perchlorates, where our DFT code's match a calculation with all the electrons."}, "notes": ["Sites are numbered by element in the order of the structure's list, and are given only where an element's atoms differ by 0.05 e or more.", "A Bader charge is not an oxidation state: in a salt it's usually smaller, and in an alloy it also counts how the atoms share the space.", "Our own script averages the atoms' charges, and gives any maximum of the density on a bond between two like atoms of a non-metal or metalloid to those atoms.", "Electrons between the atoms, as in an electride, count as an atom's unless the density has a maximum there.", "The values leave out spin–orbit coupling."], "structure": {"cell": {"a": 3.961, "c": 6.316}, "sites": [["Pt", "1a", 0, 0, 0], ["Pt", "1b", "1/3", "2/3", 0.2501], ["Sb", "1c", "2/3", "1/3", 0.4361], ["As", "1c", "2/3", "1/3", 0.8672]], "relaxed_in": "r²SCAN", "starting_structure": "a calculated one from the Alexandria database"}, "values": {"mean_charges_e": {"Pt": -0.49, "Sb": 0.76, "As": 0.22}, "charges_of_unlike_sites_e": {"Pt1": -0.36, "Pt2": -0.62}, "mean_basin_volumes_Å3": {"Pt": 21.1, "Sb": 23.7, "As": 19.9}}, "ground_state": {"method": "r²SCAN", "program": "our DFT code", "energy_above_hull_meV_per_atom": 95, "magnetic_order": "none"}, "run_times": {"this_property": ["Our DFT code, r²SCAN single point with Bader charges (4 atoms, 3,087 k-points): 28 s on 4 vCPUs (AMD EPYC)."]}}